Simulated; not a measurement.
{"formula": "SrAgP", "space_group": "P6_3/mmc", "property": "shifts of the vibrations at Γ with pressure", "method": {"name": "harmonic modes at Γ, from force constants by perturbation theory in r²SCAN, in cells with 2% less and more volume, with the shape and atoms relaxed", "program": "The DFT code, with our own scripts for the modes and their slopes", "known_error": "In our tests on 14 insulators without moments, half of 62 measured slopes, all under 10 cm⁻¹ per GPa, were met within 0.4, and nine in ten within 1.1."}, "notes": ["A Grüneisen parameter is −d ln ν/d ln V, and a slope is that times the frequency over the bulk modulus, both at zero pressure and 0 K.", "In our tests, two codes' Grüneisen parameters differed by up to 0.15 for lines above 170 cm⁻¹, and mostly by up to 0.4 for those from 90 to 150, and none under 90 was compared. For a line near 90 cm⁻¹ that pressure softens fast, they were −5.9 and −4.4.", "Polar modes are taken at their transverse frequencies."], "values": {"highest_mode_slope_cm-1_per_GPa": 8.3, "highest_mode_gruneisen_parameter": 2.03, "least_gruneisen_parameter_of_modes_from_50_cm-1": -0.4, "modes": [{"frequency_cm-1": 77, "symmetry": "E2g", "allowed_in": "Raman", "gruneisen_parameter": 2.1, "slope_cm-1_per_GPa": 2.8, "kinetic_energy_and_motion": "Ag 86%"}, {"frequency_cm-1": 86, "symmetry": "B1g", "allowed_in": "neither Raman nor infrared", "gruneisen_parameter": 0.9, "slope_cm-1_per_GPa": 1.4, "kinetic_energy_and_motion": "Ag 100%"}, {"frequency_cm-1": 93, "symmetry": "E2u", "allowed_in": "neither Raman nor infrared", "gruneisen_parameter": 2.2, "slope_cm-1_per_GPa": 3.5, "kinetic_energy_and_motion": "Sr 100%"}, {"frequency_cm-1": 101, "symmetry": "A2u", "allowed_in": "infrared", "gruneisen_parameter": -0.4, "slope_cm-1_per_GPa": -0.6, "kinetic_energy_and_motion": "P 53%, Ag 40%"}, {"frequency_cm-1": 116, "symmetry": "E1u", "allowed_in": "infrared", "gruneisen_parameter": 2.2, "slope_cm-1_per_GPa": 4.4, "kinetic_energy_and_motion": "Sr 60%, Ag 37%"}, {"frequency_cm-1": 135, "symmetry": "A2u", "allowed_in": "infrared", "gruneisen_parameter": 2.5, "slope_cm-1_per_GPa": 5.9, "kinetic_energy_and_motion": "Sr 54%, P 33%"}, {"frequency_cm-1": 167, "symmetry": "B2u", "allowed_in": "neither Raman nor infrared", "gruneisen_parameter": 1.3, "slope_cm-1_per_GPa": 3.7, "kinetic_energy_and_motion": "Sr 100%"}, {"frequency_cm-1": 179, "symmetry": "B1g", "allowed_in": "neither Raman nor infrared", "gruneisen_parameter": 0.85, "slope_cm-1_per_GPa": 2.6, "kinetic_energy_and_motion": "P 100%"}, {"frequency_cm-1": 232, "symmetry": "E1u", "allowed_in": "infrared", "gruneisen_parameter": 2.15, "slope_cm-1_per_GPa": 8.4, "kinetic_energy_and_motion": "P 84%; stretches Ag–P"}, {"frequency_cm-1": 241, "symmetry": "E2g", "allowed_in": "Raman", "gruneisen_parameter": 2.03, "slope_cm-1_per_GPa": 8.3, "kinetic_energy_and_motion": "P 86%; stretches Ag–P"}], "bulk_modulus_GPa": 59, "percent_change_of_axes_for_1_percent_of_volume": {"a": 0.23, "c": 0.54}}, "structure": {"cell": {"a": 4.407, "c": 8.321}, "sites": [["Sr", "2a", 0, 0, 0], ["Ag", "2c", "1/3", "2/3", 0.25], ["P", "2d", "1/3", "2/3", 0.75]], "relaxed_in": "r²SCAN", "starting_structure": "a measured one from the Crystallography Open Database"}, "ground_state": {"method": "r²SCAN", "program": "dft", "energy_above_hull_meV_per_atom": 0, "magnetic_order": "none"}, "notes_on_the_results": {"notes": ["A separate calculation of its harmonic spectrum, by frozen waves, found no imaginary mode at its own wavevectors.", "The remaining notes are on the crystal's structure and ground state.", "At its size, the gap in r²SCAN is typically 20 to 40% too narrow, by our tests, and can be under half the real one."]}, "run_times": {"this_property": ["r²SCAN relaxation in a fixed cell, 5 runs (6 atoms, 405 k-points, 1 step): 9 to 10 s each on 4 vCPUs (AMD EPYC), summing to 47 s.", "r²SCAN DFPT Γ-point phonons with their ground state, 3 runs (6 atoms, 405 k-points): 17 to 20 s each on 16 vCPUs (AMD EPYC), summing to 56 s.", "Together these used 18 vCPU-minutes."]}}